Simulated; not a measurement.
{"formula": "CsAg3HfS4", "space_group": "P-43m", "property": "effective masses", "method": {"name": "r²SCAN+rVV10 without spin–orbit coupling or phonons, as the bare bands' conductivity masses, averaged over each edge's carriers at 300 K", "program": "The DFT code and BoltzTraP2 26.3.1", "known_error": "In our tests against HSE06 with spin–orbit coupling, r²SCAN's mean masses were 8% off for the electrons of 12 semiconductors and 13% off for the holes of nine, which were mostly too light."}, "notes": ["The distance to the next band is the least at one k-point, among the states within 0.1 eV of the edge.", "Spin–orbit coupling splits a degenerate valence top, and in our tests on nine cubic crystals made the holes' density-of-states mass 1.8 times lighter.", "The remaining notes are on the crystal's structure and ground state.", "r²SCAN+rVV10 puts Cu's and Ag's filled d levels too high, so such a compound's gap is typically 0.6 to 1.1 eV too narrow, and can close."], "structure": {"cell": {"a": 6.39}, "sites": [["Cs", "1a", 0, 0, 0], ["Ag", "3c", 0, 0.5, 0.5], ["Hf", "1b", 0.5, 0.5, 0.5], ["S", "4e", 0.2858, 0.2858, 0.2858]], "relaxed_in": "r²SCAN+rVV10", "starting_structure": "a calculated one from the Open Quantum Materials Database"}, "values": {"electron_mass_mₑ": 0.35, "electron_density_of_states_mass_mₑ": 0.34, "effective_density_of_conduction_states_at_300_K_per_cm3": 5e+18, "conduction_bottom_at": "Γ", "distance_to_the_next_conduction_band_eV": 1.45, "hole_mass_mₑ": 0.98, "hole_density_of_states_mass_mₑ": 2.4, "effective_density_of_valence_states_at_300_K_per_cm3": 9.5e+19, "valence_top_at": "R", "distance_to_the_next_valence_band_eV": 0.0}, "ground_state": {"method": "r²SCAN+rVV10", "program": "dft", "energy_above_hull_meV_per_atom": 110, "magnetic_order": "none"}, "notes_on_the_results": {"notes": ["Three bands meet at the valence top, to within 5 meV."]}, "run_times": {"this_property": ["r²SCAN+rVV10 single point with band energies, 2 runs (9 atoms, 32 k-points): 15 s (bands at 65 k-points) and 16 s (bands at 19 k-points) on 4 vCPUs.", "r²SCAN+rVV10 single point with band energies, 4 runs (9 atoms, 32 k-points): from 9 s (bands at 84 k-points) to 26 s (bands at 122 k-points) on 16 vCPUs (Intel Xeon), summing to 79 s.", "BoltzTraP2, band interpolation and Boltzmann transport (9 atoms, 4 bands, 250 irreducible k-points): 8 s on 4 vCPUs (AMD EPYC).", "Together these used 24 vCPU-minutes."]}}